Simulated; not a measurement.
{"formula": "ZrAs", "space_group": "Fm-3m", "property": "orbital make-up of the electronic states", "method": {"name": "r²SCAN, with Löwdin's projections of the states", "program": "our DFT code", "known_error": "In our tests on 61 crystals, our DFT code and VASP agreed within 0.05 eV on a centre and 1 point on a share nine times in ten, but another choice of orbitals often changes a share by 10 to 60% of itself, and typically moves a centre by 0.1 eV, or by 0.3 for an early metal's d and 0.7 for a metal's p."}, "notes": ["Our DFT code projects the states on free atoms' orbitals, made orthogonal by Löwdin's method, and our own script averages over energy, so counts and shares are approximate.", "A shell's centre is the mean energy of the middle 80% of its filled states, over all its element's atoms, and its marks are the means around their 10% and 90% points. Its count includes its share of the bonds, so a formally empty shell has one too.", "Energies are from the Fermi level, and states are counted down to −17 eV. A shell may have gaps between its marks, so its centre is a mean and needn't be a level. Weight in a distant band can pull a mark far out, and the centre too.", "Densities of states are of both spins, and are converged to about 5%, except beside narrow peaks and in dips. Those at the Fermi level are averaged over about 0.1 eV, so beside a steep edge they take in its tail.", "The rest of the states lies in shells that aren't named, such as most elements' outer s, or in no orbital, as between the atoms. Most metals' empty p shells aren't projected on, so their neighbours' counts and shares take in part of that weight.", "The remaining notes are on the crystal's structure and ground state.", "A real form can lie above another if it is made at high pressure or temperature. DFT can also misrank two forms, as r²SCAN puts rutile above anatase, and hcp Co above bcc."], "structure": {"cell": {"a": 5.459}, "sites": [["Zr", "4a", 0, 0, 0], ["As", "4b", 0.5, 0.5, 0.5]], "relaxed_in": "r²SCAN", "starting_structure": "a calculated one from the Materials Project"}, "values": {"filled_shells": {"Zr 4d": {"electrons_per_atom": 3.1, "centre_eV": -3.38, "lower_mark_eV": null, "upper_mark_eV": -0.4}, "As 4s": {"electrons_per_atom": 1.5, "centre_eV": -12.04, "lower_mark_eV": -12.7, "upper_mark_eV": -11.0}, "As 4p": {"electrons_per_atom": 3.8, "centre_eV": -4.12, "lower_mark_eV": -5.6, "upper_mark_eV": -2.4}}, "states_at_the_fermi_level_per_eV_per_atom": 0.5, "mean_states_per_eV_per_atom_in_ranges_from_the_fermi_level": {"−1.5 to 0 eV": 0.31, "−0.3 to 0 eV": 0.47, "0 to 0.3 eV": 0.55, "0 to 1.5 eV": 0.83}, "shares_at_the_fermi_level_percent": {"Zr 4d": 83, "As 4p": 11, "As 4s": 1, "the rest": 5}, "states_at_the_fermi_level_per_eV_per_atom_of_its_element": {"Zr 4d": 0.84, "As 4s": 0.009, "As 4p": 0.11}}, "ground_state": {"method": "r²SCAN", "program": "our DFT code", "energy_above_hull_meV_per_atom": 65, "magnetic_order": "none"}, "notes_on_the_results": {"notes": ["Part of Zr 4d lies far down, among the s bands, which pull its lower mark down to −8.3 eV, so that isn't given as a value.", "Within 1.5 eV of the Fermi level the density of states, per eV and atom and averaged over about 0.1 eV, is highest (1.43) at the upper end of that range. Within 1.5 eV of the Fermi level it is lowest (0.14) at the lower end of that range.", "The remaining notes are on the crystal's structure and ground state.", "The crystal lies 65 meV per atom above another structure of this formula, a measured one (COD 9008970) in space group P6_3/mmc."]}, "run_times": {"this_property": ["Our DFT code, r²SCAN single point with density of states (2 atoms, 11×11×11 k-mesh, 21×21×21 k-mesh for the density of states): 5 s on 4 vCPUs (AMD EPYC)."]}}